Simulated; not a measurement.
{"formula": "C18H20N2", "space_group": "P2_1/c", "property": "Bader charges", "method": {"name": "r²SCAN+rVV10, with Bader's analysis of the density", "program": "our DFT code", "known_error": "In our tests on over 100 crystals, our DFT code's and VASP's mean charges of an element differed by 0.01 e in the median, and by about 0.3 e at most, in perchlorates, where our DFT code's match a calculation with all the electrons."}, "notes": ["Sites are numbered by element in the order of the structure's list, and are given only where an element's atoms differ by 0.05 e or more.", "A Bader charge is not an oxidation state: in a salt it's usually smaller, and in an alloy it also counts how the atoms share the space.", "Our own script averages the atoms' charges, and gives any maximum of the density on a bond between two like atoms of a non-metal or metalloid to those atoms.", "The remaining notes are on the crystal's structure and ground state.", "In a crystal of molecules, the gap in r²SCAN+rVV10 was typically 35 to 45% narrower than by G₀W₀ in our tests."], "structure": {"cell": {"a": 5.337, "b": 13.96, "c": 9.527, "beta": 105.42}, "sites": [["C", "4e", 0.0043, 0.1133, 0.1165], ["C", "4e", 0.0771, 0.0399, 0.2334], ["C", "4e", 0.1175, 0.0378, 0.7664], ["C", "4e", 0.1127, 0.2448, 0.4981], ["C", "4e", 0.1363, 0.7436, 0.0967], ["C", "4e", 0.1816, 0.1847, 0.1038], ["C", "4e", 0.2433, 0.6147, 0.4809], ["C", "4e", 0.3134, 0.6858, 0.5862], ["C", "4e", 0.3781, 0.5185, 0.9456], ["H", "4e", 0.0466, 0.0899, 0.6802], ["H", "4e", 0.1621, 0.0758, 0.8704], ["H", "4e", 0.1909, 0.688, 0.1785], ["H", "4e", 0.2526, 0.191, 0.4869], ["H", "4e", 0.2266, 0.5306, 1.0022], ["H", "4e", 0.3001, 0.0072, 0.7549], ["H", "4e", 0.3741, 0.1829, 0.1783], ["H", "4e", 0.3853, 0.561, 0.4733], ["H", "4e", 0.4184, 0.5891, 0.9053], ["H", "4e", 0.5078, 0.6863, 0.6591], ["N", "4e", 0.2983, 0.0488, 0.3264]], "relaxed_in": "r²SCAN+rVV10", "starting_structure": "a measured one from the Crystallography Open Database"}, "values": {"mean_charges_e": {"C": 0.09, "H": 0.05, "N": -1.26}, "charges_of_unlike_sites_e": {"C1": -0.04, "C2": 0.75, "C3": -0.07, "C4": -0.05, "C5": -0.04, "C6": -0.05, "C7": -0.05, "C8": -0.04, "C9": 0.37, "H1": 0.04, "H2": 0.05, "H3": 0.06, "H4": 0.07, "H5": 0.01, "H6": 0.05, "H7": 0.07, "H8": 0.04, "H9": 0.02, "H10": 0.05}, "mean_basin_volumes_Å3": {"C": 10.2, "H": 6.3, "N": 15.4}}, "ground_state": {"method": "r²SCAN+rVV10", "program": "our DFT code", "energy_above_hull_meV_per_atom": 158, "magnetic_order": "none"}, "notes_on_the_results": {"notes": ["The remaining notes are on the crystal's structure and ground state.", "Its volume ends 6% smaller than in the measured structure from which it began. The calculation leaves out thermal and zero-point expansion."]}, "run_times": {"this_property": ["Our DFT code, r²SCAN+rVV10 single point with Bader charges (80 atoms, 56 k-points): 30 s on 16 vCPUs (AMD EPYC)."]}}